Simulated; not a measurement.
{"material": "Mo₀.₂₅W₀.₇₅Se₂ on PtSTe", "family": "stacked monolayers of transition-metal dichalcogenides", "design": {"first": "PtSTe", "second": "Mo0.25W0.75Se2"}, "what": "The band offsets of one monolayer on another. The barrier for an electron is the second sheet's conduction edge less the first's, and for a hole the first's valence edge less the second's. Where a sheet's two faces are of different elements, the one named last faces the other sheet. A polar sheet's free structure may be given either way up. No sheet's stability was tested. Structures are Cartesian, in Å.", "method": "Each free sheet is relaxed in r²SCAN+rVV10 within its structure type, after a rough relaxation in PBEsol. Its band edges against the vacuum are HSE06's, with r²SCAN's shift by spin–orbit coupling. A slightly strained common cell, relaxed in r²SCAN+rVV10, adds the dipole that joining makes. It stands for a twisted or incommensurate stack, on which the spacing and binding depend. The sheets' mixing of states and screening of each other are left out, as are excitons, and an alloy is one ordered cell. All is in VASP, without spin polarisation.", "check_against_measurements": {"summary": "Five measured barriers for electrons, all between dichalcogenides of Mo, W or Pt, were missed by 0.07 eV on average, and the difference between two that share a sheet by 0.13 eV, against 0.29 for predicting no change. Three are differences of excitons' energies that neglect their binding, so are probably too small (Baranowski 2017, Catanzaro 2023, Zhao 2024), one is converted from a valence offset (Li 2021, with Goryca 2019's gaps), and the only one from tunnelling spectra was missed by 0.26 eV (Zhang 2025). No polar sheet, no sheet of Zr, Hf or Pd, and no gap or binding energy was checked.", "properties": {"barrier for electrons": {"bar": "missed, with only five measured junctions and four independent changes, where it asks for six of each (their error in a change was 0.13 eV, against 0.29 for predicting none)", "least_change_taken_as_resolved": "0.3 eV"}}, "failed": {"barrier for holes": "an error in a change of 1.12 eV, against a bar of 0.35 and 1.07 for predicting no change, mostly through three doubtful measurements among nine"}}, "caution": "Some of these results are doubtful; see the notes after them.", "first": {"name": "PtSTe", "formula": "PtTeS", "structure_type": "octahedra, like CdI₂", "edges_against_the_facing_vacuum_eV": {"r2SCAN": {"valence": -4.989, "conduction": -3.911}, "HSE06": {"valence": -5.158, "conduction": -3.717}, "HSE06_with_spin_orbit_shift": {"valence": -4.976, "conduction": -3.746}}, "edges_in_this_cell's_zone": ["Γ", "K"], "gap_eV": 1.23, "least_direct_gap_eV": 1.786, "vacuum_rise_from_far_to_facing_side_eV": -1.621, "before_relaxing": {"symbols": ["S", "Pt", "Te"], "cell": [[3.4463, 0.0, 0.0], [-1.72315, 2.984583, 0.0], [0.0, 0.0, 17.243592]], "positions": [[-0.0, 1.989722, 7.0], [0.0, 0.0, 8.359818], [1.72315, 0.994861, 10.243592]]}, "relaxed": {"symbols": ["S", "Pt", "Te"], "cell": [[3.755893, 0.0, 0.0], [-1.877947, 3.252699, 0.0], [0.0, 0.0, 16.6527]], "positions": [[-0.0, 2.168466, 7.0], [-0.0, 0.0, 8.208981], [1.877947, 1.084233, 9.6527]]}}, "second": {"name": "Mo0.25W0.75Se2", "formula": "MoW3Se8", "structure_type": "trigonal prisms, with the metals ordered in a 2×2 cell", "edges_against_the_facing_vacuum_eV": {"r2SCAN": {"valence": -5.37, "conduction": -3.743}, "HSE06": {"valence": -5.562, "conduction": -3.591}, "HSE06_with_spin_orbit_shift": {"valence": -5.36, "conduction": -3.618}}, "edges_in_this_cell's_zone": ["K", "K"], "gap_eV": 1.741, "least_direct_gap_eV": 1.741, "vacuum_rise_from_far_to_facing_side_eV": -0.0, "before_relaxing": {"symbols": ["Se", "Mo", "Se", "Se", "W", "Se", "Se", "W", "Se", "Se", "W", "Se"], "cell": [[6.7072, 0.0, 0.0], [-3.3536, 5.808606, 0.0], [0.0, 0.0, 17.349461]], "positions": [[-0.0, 1.936202, 7.0], [0.0, 0.0, 8.674731], [-0.0, 1.936202, 10.349461], [-1.6768, 4.840505, 7.0], [-1.6768, 2.904303, 8.674731], [-1.6768, 4.840505, 10.349461], [3.3536, 1.936202, 7.0], [3.3536, 0.0, 8.674731], [3.3536, 1.936202, 10.349461], [1.6768, 4.840505, 7.0], [1.6768, 2.904303, 8.674731], [1.6768, 4.840505, 10.349461]]}, "relaxed": {"symbols": ["Se", "Mo", "Se", "Se", "W", "Se", "Se", "W", "Se", "Se", "W", "Se"], "cell": [[6.612208, 0.0, 0.0], [-3.306104, 5.72634, 0.0], [0.0, 0.0, 17.330514]], "positions": [[-0.0, 1.909514, 7.0], [-0.0, 0.0, 8.665257], [-0.0, 1.909514, 10.330514], [-1.652416, 4.771583, 7.0], [-1.647469, 2.866394, 8.665257], [-1.652416, 4.771583, 10.330514], [3.306104, 1.90878, 7.003111], [-0.0, 5.719893, 8.665257], [3.306104, 1.90878, 10.327403], [1.652416, 4.771583, 7.0], [1.647469, 2.866394, 8.665257], [1.652416, 4.771583, 10.330514]]}}, "alignment": "type I, with both carriers lowest in PtSTe", "barriers_from_first_into_second_eV": {"electron": 0.192, "hole": 0.319}, "stack": {"principal_strains": [[-0.0117, -0.0117], [0.0121, 0.0121]], "spacing_A": 3.694, "rigid_binding_meV_per_A2": 15.96, "rise_of_second_sheet_by_the_dipole_eV": 0.064, "before_relaxing": {"symbols": ["S", "Pt", "Te", "S", "Pt", "Te", "S", "Pt", "Te", "S", "Pt", "Te", "S", "Pt", "Te", "S", "Pt", "Te", "S", "Pt", "Te", "S", "Pt", "Te", "S", "Pt", "Te", "S", "Pt", "Te", "S", "Pt", "Te", "S", "Pt", "Te", "S", "Pt", "Te", "Se", "Mo", "Se", "Se", "W", "Se", "Se", "W", "Se", "Se", "W", "Se", "Se", "Mo", "Se", "Se", "W", "Se", "Se", "W", "Se", "Se", "W", "Se", "Se", "Mo", "Se", "Se", "W", "Se", "Se", "W", "Se", "Se", "W", "Se", "Se", "Mo", "Se", "Se", "W", "Se", "Se", "W", "Se", "Se", "W", "Se"], "cell": [[13.384183, 0.0, 0.0], [-6.692092, 11.591042, 0.0], [0.0, 0.0, 23.412214]], "positions": [[-1.544329, 9.213392, 7.0], [-3.088658, 10.699423, 8.208981], [-3.603435, 8.618979, 9.6527], [2.059105, 8.321774, 7.0], [0.514776, 9.807805, 8.208981], [-1e-06, 7.727361, 9.6527], [5.662539, 7.430155, 7.0], [4.11821, 8.916186, 8.208981], [3.603433, 6.835742, 9.6527], [9.265973, 6.538536, 7.0], [7.721644, 8.024568, 8.208981], [7.206867, 5.944124, 9.6527], [-0.514777, 5.646918, 7.0], [-2.059105, 7.132949, 8.208981], [-2.573882, 5.052505, 9.6527], [3.088657, 4.755299, 7.0], [1.544329, 6.24133, 8.208981], [1.029552, 4.160886, 9.6527], [6.692091, 3.86368, 7.0], [5.147763, 5.349712, 8.208981], [4.632986, 3.269268, 9.6527], [10.295525, 2.972062, 7.0], [8.751197, 4.458093, 8.208981], [8.23642, 2.377649, 9.6527], [0.514776, 2.080443, 7.0], [-1.029553, 3.566474, 8.208981], [11.839854, 1.486031, 9.6527], [4.11821, 1.188825, 7.0], [2.573881, 2.674856, 8.208981], [2.059105, 0.594412, 9.6527], [7.721644, 0.297206, 7.0], [6.177315, 1.783237, 8.208981], [-1.029553, 11.293835, 9.6527], [4.632986, 10.996629, 7.0], [9.780749, 0.891619, 8.208981], [2.573881, 10.402217, 9.6527], [-5.147763, 10.105011, 7.0], [0.0, 0.0, 8.208981], [6.177315, 9.510598, 9.6527], [-1.36238, 4.999229, 16.412214], [-3.036046, 5.965521, 14.746957], [-1.36238, 4.999229, 13.0817], [1.982379, 4.999229, 16.412214], [0.31, 5.958996, 14.746957], [1.982379, 4.999229, 13.0817], [10.348138, 2.10184, 16.409103], [1.977372, 3.071023, 14.746957], [10.348138, 2.10184, 13.084811], [0.31, 2.102584, 16.412214], [-1.357372, 3.071022, 14.746957], [0.31, 2.102584, 13.0817], [5.329712, 4.999229, 16.412214], [3.656046, 5.965521, 14.746957], [5.329712, 4.999229, 13.0817], [8.674471, 4.999229, 16.412214], [7.002092, 5.958996, 14.746957], [8.674471, 4.999229, 13.0817], [3.656046, 2.10184, 16.409103], [8.669464, 3.071023, 14.746957], [3.656046, 2.10184, 13.084811], [7.002092, 2.102584, 16.412214], [5.33472, 3.071022, 14.746957], [7.002092, 2.102584, 13.0817], [-4.708426, 10.79475, 16.412214], [0.31, 0.17, 14.746957], [-4.708426, 10.79475, 13.0817], [-1.363667, 10.79475, 16.412214], [-3.036046, 11.754517, 14.746957], [-1.363667, 10.79475, 13.0817], [7.002092, 7.897361, 16.409103], [-1.368674, 8.866544, 14.746957], [7.002092, 7.897361, 13.084811], [-3.036046, 7.898105, 16.412214], [-4.703418, 8.866543, 14.746957], [-3.036046, 7.898105, 13.0817], [1.983666, 10.79475, 16.412214], [7.002092, 0.17, 14.746957], [1.983666, 10.79475, 13.0817], [5.328425, 10.79475, 16.412214], [3.656046, 11.754517, 14.746957], [5.328425, 10.79475, 13.0817], [0.31, 7.897361, 16.409103], [5.323418, 8.866544, 14.746957], [0.31, 7.897361, 13.084811], [3.656046, 7.898105, 16.412214], [1.988674, 8.866543, 14.746957], [3.656046, 7.898105, 13.0817]]}, "relaxed": {"symbols": ["S", "Pt", "Te", "S", "Pt", "Te", "S", "Pt", "Te", "S", "Pt", "Te", "S", "Pt", "Te", "S", "Pt", "Te", "S", "Pt", "Te", "S", "Pt", "Te", "S", "Pt", "Te", "S", "Pt", "Te", "S", "Pt", "Te", "S", "Pt", "Te", "S", "Pt", "Te", "Se", "Mo", "Se", "Se", "W", "Se", "Se", "W", "Se", "Se", "W", "Se", "Se", "Mo", "Se", "Se", "W", "Se", "Se", "W", "Se", "Se", "W", "Se", "Se", "Mo", "Se", "Se", "W", "Se", "Se", "W", "Se", "Se", "W", "Se", "Se", "Mo", "Se", "Se", "W", "Se", "Se", "W", "Se", "Se", "W", "Se"], "cell": [[13.384183, 0.0, 0.0], [-6.692092, 11.591042, 0.0], [0.0, 0.0, 23.700575]], "positions": [[-1.544347, 9.213585, 7.001633], [-3.089626, 10.700638, 8.227498], [-3.606378, 8.622009, 9.700358], [2.059388, 8.320886, 7.001594], [0.515042, 9.808255, 8.225694], [-0.002936, 7.726065, 9.694628], [5.66467, 7.429043, 7.001467], [4.119266, 8.914955, 8.227415], [3.604368, 6.830725, 9.701454], [9.265075, 6.538193, 7.000853], [7.720607, 8.024468, 8.228519], [7.205742, 5.944016, 9.706033], [-0.515864, 5.64705, 7.001858], [-2.060664, 7.132791, 8.226617], [-2.579196, 5.053457, 9.702348], [3.089043, 4.755728, 7.001257], [1.544935, 6.2399, 8.227304], [1.02712, 4.159968, 9.703227], [6.692129, 3.86468, 7.0], [5.148709, 5.34883, 8.227731], [4.635692, 3.271207, 9.704492], [10.293799, 2.970996, 7.002124], [8.750367, 4.459066, 8.227834], [8.238692, 2.37977, 9.703175], [0.514755, 2.080806, 7.002342], [-1.030287, 3.56629, 8.229706], [11.840527, 1.485153, 9.704263], [4.118148, 1.191638, 7.002129], [2.574108, 2.675015, 8.230112], [2.059725, 0.596957, 9.703344], [7.721889, 0.297729, 7.001243], [6.178553, 1.785072, 8.22716], [-1.026571, 11.298224, 9.696469], [4.633694, 10.996066, 7.002005], [9.781611, 0.89238, 8.228923], [2.577525, 10.398795, 9.698047], [-5.147608, 10.104907, 7.001819], [-0.000344, 3.5e-05, 8.229526], [6.177939, 9.508431, 9.704037], [-1.361152, 4.997729, 16.698083], [-3.035419, 5.963171, 15.047108], [-1.357959, 4.998955, 13.395577], [1.982337, 4.998145, 16.698507], [0.311564, 5.957673, 15.049153], [1.984352, 5.00246, 13.394721], [10.348257, 2.101818, 16.69403], [1.976788, 3.071602, 15.045591], [10.345824, 2.102573, 13.396483], [0.309878, 2.104126, 16.697134], [-1.356268, 3.070713, 15.045534], [0.310904, 2.10376, 13.391312], [5.330942, 4.998862, 16.696486], [3.656887, 5.967296, 15.046351], [5.330317, 5.000412, 13.389383], [8.673396, 4.99794, 16.697272], [7.002613, 5.957728, 15.044407], [8.673607, 4.996551, 13.389771], [3.655786, 2.101804, 16.694157], [8.667724, 3.070549, 15.045745], [3.655326, 2.100853, 13.396901], [7.00123, 2.105088, 16.697958], [5.33391, 3.072012, 15.045658], [6.997188, 2.102458, 13.393987], [-4.708073, 10.793811, 16.697569], [0.309761, 0.170037, 15.044852], [-4.707291, 10.790313, 13.394068], [-1.365392, 10.794102, 16.700575], [3.654324, 0.161955, 15.04791], [-1.367181, 10.789997, 13.402611], [7.002509, 7.896731, 16.693645], [-1.369001, 8.864976, 15.052234], [7.004477, 7.896522, 13.394467], [-3.036715, 7.898836, 16.699187], [-4.701911, 8.865351, 15.046773], [-3.032351, 7.894137, 13.398498], [1.984721, 10.795036, 16.699645], [6.999383, 0.17057, 15.050334], [1.979353, 10.796851, 13.401785], [5.327953, 10.794335, 16.697937], [10.347601, 0.163539, 15.046974], [5.325551, 10.795416, 13.392794], [0.310747, 7.896698, 16.697495], [5.324345, 8.867819, 15.04649], [0.313235, 7.899277, 13.409341], [3.656859, 7.900185, 16.69869], [1.990341, 8.868756, 15.051425], [3.656797, 7.904122, 13.396536]]}}, "notes_on_the_results": {"warnings": ["One barrier is too near zero for this method to settle the type of alignment."]}, "run_times": ["r²SCAN+rVV10 relaxation of a free sheet in VASP, on 8×8 k-points (3 atoms): 341 s on 16 vCPUs (Intel Xeon).", "r²SCAN and HSE06 bands of a free sheet in VASP, on 12×12 k-points (3 atoms): 122 s on 16 vCPUs (AMD EPYC).", "r²SCAN bands of a free sheet with spin–orbit coupling in VASP, on 24×24 k-points (3 atoms): 206 s on 16 vCPUs (Intel Xeon).", "r²SCAN+rVV10 relaxation of a free sheet in VASP, on 5×5 k-points (12 atoms): 1,247 s on 16 vCPUs (Intel Xeon).", "r²SCAN and HSE06 bands of a free sheet in VASP, on 6×6 k-points (12 atoms): 261 s on 60 vCPUs (Intel Xeon).", "r²SCAN bands of a free sheet with spin–orbit coupling in VASP, on 6×6 k-points (12 atoms): 199 s on 60 vCPUs (Intel Xeon).", "r²SCAN+rVV10 search for the stack's spacing in VASP, on 2×2 k-points (87 atoms): 1,116 s on 60 vCPUs (Intel Xeon).", "r²SCAN+rVV10 relaxation of the stack in VASP, on 2×2 k-points (87 atoms): 1,655 s on 60 vCPUs (AMD EPYC).", "r²SCAN+rVV10 energy and dipole of the stack in VASP, on 2×2 k-points (87 atoms): 1,432 s on 60 vCPUs (AMD EPYC).", "r²SCAN+rVV10 energy and dipole of the stack's lower sheet in VASP, on 2×2 k-points (39 atoms): 362 s on 60 vCPUs (AMD EPYC).", "r²SCAN+rVV10 energy and dipole of the stack's upper sheet in VASP, on 2×2 k-points (48 atoms): 841 s on 60 vCPUs (AMD EPYC)."]}